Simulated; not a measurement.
{"formula": "Rh2InAl", "space_group": "P4/mmm", "property": "optical response and colour of a metal", "method": {"name": "r²SCAN", "program": "dft", "known_error": "In our tests on 21 metals, its reflectance near 633 nm missed the measured one by 4 percentage points in the median, but by 19 to 28 in copper, TiN and AuAl₂, and in an earlier test by 38 in VN."}, "notes": ["The spectrum is that of independent particles, without local fields or spin–orbit coupling. The free electrons' damping isn't calculated, but taken as 0.1 eV. The transitions between bands are smeared by 0.1 eV, and their lifetimes, which would smooth peaks and dips, are left out.", "A reflectance is a flat surface's at normal incidence, and the colour is that of its mirror reflection in daylight. They and ε are means over polarisations. The film is free-standing and has that mean ε, and the sunlight is AM1.5G. The sphere is far smaller than the wavelength, and a value for a range is a mean over photon energy.", "The lowest plasmon is taken as the first energy at which ε₁ rises through zero with an ε₂ under 2, or under 5 if that zero is sharp. The strongest peak of energy loss can lie far higher. Over 8 eV ε₁ often grazes zero, so the plasmon can be many eV wide, and another zero could have counted. Its energy hasn't been tested against measurement."], "values": {"unscreened_plasma_energy_of_free_electrons_eV": 5.31, "least_unscreened_plasma_energy_over_polarisations_eV": 4.95, "polarisation_of_plasmon_and_onset": "along c", "lowest_plasmon_eV": 17.8, "interband_onset_eV": null, "reflectance_percent": {"450 nm": 47, "550 nm": 48, "633 nm": 51, "650 nm": 52}, "permittivity_at_633_nm": {"ε1": 0.08, "ε2": 15}, "interband_ε2": {"0.5 eV": 26, "0.75 eV": 23, "1 eV": 21, "1.25 eV": 20, "1.5 eV": 17, "2 eV": 15, "3 eV": 11, "5 eV": 6.2}, "colour_CIELAB": {"L*": 75, "a*": 3, "b*": 1, "C*": 3}, "sunlight_absorbed_by_an_opaque_piece_percent": 44, "daylight_through_a_10_nm_film_percent": 31, "width_of_hyperbolic_range_eV": 0.0, "absorption_of_a_small_sphere_in_water_um2_per_um3": {"400 to 700 nm": 18, "700 to 1350 nm": 6.5}, "mean_interband_ε2_from_800_to_2500_nm": 21}, "structure": {"cell": {"a": 3.001, "c": 6.595}, "sites": [["Rh", "2g", 0, 0, 0.2765], ["In", "1c", 0.5, 0.5, 0], ["Al", "1d", 0.5, 0.5, 0.5]], "relaxed_in": "r²SCAN", "starting_structure": "a calculated one from the Alexandria database"}, "ground_state": {"method": "r²SCAN", "program": "dft", "energy_above_hull_meV_per_atom": 25, "magnetic_order": "none"}, "notes_on_the_results": {"notes": ["The free electrons' plasma energy is 5.31 eV (5.0 across c and 6.0 along c). The plasmon is given for light polarised along c, where the crystal conducts best. That polarisation's ε₁ first rises through zero at 3.79 eV, but with an ε₂ of 7.1 that is too damped to count as a plasmon. The lowest zero that is sharp, or has little loss, is the plasmon at 17.80 eV.", "Up to 8 eV, the mean ε₂ of the transitions between bands has a local peak of 27 at 0.6 eV. For light polarised along c, the ε₂ of the transitions between bands is already over 1 at 0.3 eV, the lowest energy that is looked at, so no onset is given. A clear window, in which it stays under 1 just above the plasmon, is looked for only where the plasmon lies under 5 eV.", "At 633 nm, by axis, ε is 2.9 + 17i across c and −5.5 + 12i along c. Depending on the polarisation, it reflects 49% across c and 57% along c, a contrast of 8 points.", "Between 0.5 and 5 eV, a small sphere of it in water absorbs with its most prominent peak at 3.66 eV, where its cross-section for each volume is 47 μm² per μm³ and ε is −0.44 + 6.7i. The sphere's plasmon needs ε₁ near −3.5 and a small ε₂.", "From 1.00 eV to 2.82 eV, ε₁ is negative for one polarisation and positive for another, and that is the widest of several such stretches. But to count as hyperbolic it has to be larger in size than ε₂ in both, and no such range is 0.05 eV wide. Within that stretch it comes nearest at 1.84 eV, where ε is 3.1 + 17i across c and −7.0 + 13i along c."]}, "run_times": {"this_property": ["r²SCAN single point with independent-particle optics (4 atoms, 968 k-points, 484-point k-mesh for the optics, 55 bands, k·p interpolation between the k-points): 35 s on 4 vCPUs (AMD EPYC)."]}}